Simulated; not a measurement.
{"formula": "Rb4PuO5", "space_group": "I4", "property": "refractive index and optical absorption", "method": {"name": "r²SCAN by independent particles, moved to HSE06's gap, without excitons, local fields, phonons or spin–orbit coupling", "program": "dft", "known_error": "We have no test on magnets, and in our tests on 54 other crystals with direct gaps over 1.2 eV, it missed the refractive index measured below the gap by 3% on average."}, "notes": ["Spin–orbit coupling, which is left out, splits a partly filled f shell, and may change the gap and this spectrum markedly.", "The onsets share the error of HSE06's gap. We have no test on such magnets, and in our tests on four magnetic dioxides of actinides HSE06 missed the measured gap by 0.3 eV on average.", "The remaining notes are on the crystal's structure and ground state.", "A partly filled 5f shell has several states in r²SCAN, and a calculation can end in one that is up to 0.1 eV per atom above the lowest, with another gap and another ranking of the magnetic orders.", "r²SCAN puts the filled 5f levels of plutonium too high and the empty ones too low, so the real gap may be much wider than r²SCAN's, as it was by 1.5 to 2 eV in our tests of three dioxides.", "r²SCAN can choose the wrong magnetic order, or give one to a crystal that really has none."], "caution": "Some of these results are doubtful; see the notes after them.", "values": {"refractive_index_at_long_wavelengths": 1.79, "electronic_permittivity": 3.21, "refractive_index_at_589_nm": 1.83, "refractive_index_at_589_nm_by_polarisation": {"across c": 1.86, "along c": 1.77}, "birefringence_at_long_wavelengths": 0.094, "birefringence_at_589_nm": 0.096, "abbe_number": 24, "onset_of_direct_absorption_at_1_per_μm_eV": 3.22, "onset_above_band_gap_eV": 0.16, "onset_of_direct_absorption_at_10_per_μm_eV": 4.23, "direct_absorption_at_589_nm_per_μm": 0, "efficiency_of_an_ideal_solar_cell_0.5_μm_thick_by_direct_absorption_percent": 0.6}, "structure": {"cell": {"a": 8.498, "c": 5.788}, "sites": [["Rb", "8c", 0.0905, 0.2983, 0], ["Pu", "2a", 0, 0, 0.4776], ["O", "2a", 0, 0, 0.1209], ["O", "8c", 0.0749, 0.2225, 0.5039]], "relaxed_in": "r²SCAN", "starting_structure": "a calculated one from the Alexandria database"}, "ground_state": {"method": "r²SCAN", "program": "dft", "energy_above_hull_meV_per_atom": 20, "magnetic_order": "antiferromagnetic"}, "notes_on_the_results": {"notes": ["Every transition is moved up by 1.78 eV, which makes the least direct gap 3.07 eV, as in HSE06. That is also its band gap.", "The transition across r²SCAN's least direct gap is forbidden or nearly so: its Kane energy 2|p|²/m is under 0.01 eV. No transition at that point up to 3.0 eV higher has a mean Kane energy of 1 eV.", "Some polarisation reaches 1 per μm at 3.20 eV, but from 3.27 to 3.99 eV none does, and only at 4.05 eV do they all. By axis, it is first reached at 3.22 eV across c and 4.04 eV along c. In between, the strongest absorption falls back to 0.00 per μm, at 3.72 eV.", "Up to 10 eV, the mean ε₂, smoothed by 0.1 eV, has 7 peaks, of which the lowest in energy and the most prominent are 2.5 at 4.6 eV, 4.9 at 7.1 eV, 4.4 at 7.9 eV and 2.8 at 8.9 eV.", "Sunlight (AM1.5G) offers 1.5 mA/cm² above the band gap of 3.07 eV, of which a film 500 nm thick on a mirror, with no reflection at its front, absorbs 0.2. With only the radiative loss of a perfect absorber with that gap, a film's efficiency would be 0.6%. That is as uncertain as the absorption near the edge.", "The shift exceeds the gap that it corrects, so the strength of the absorption near the edge is uncertain. Where that absorption is strong, the index is uncertain too, even at long wavelengths. In a magnet one shift for all transitions is crude, and those within an ion's own shell, which colour many such crystals, are missing. With Pu, spin–orbit coupling could lower the edge by anything from almost nothing to about 1.2 eV, and no value from this spectrum is corrected for that. If p, d or f levels of Pu form a band edge, spin–orbit coupling mixes them, which can brighten a weak or forbidden transition, though not one that parity forbids, and can shrink the spread between polarisations. r²SCAN misplaces the f levels of Pu, so the transitions from or to them are unreliable.", "The order of its spins splits polarisations that the given structure makes alike, so the spread of the onsets is unsure, and the birefringence may owe something to that order.", "A weaker band lies below the main absorption, and the onset at 1 per μm may be either's.", "The remaining notes are on the crystal's structure and ground state.", "Another structure of this formula, one built by analogy with a form of Tl₄PuO₅, in space group I4/m, lies 17 meV per atom below the crystal.", "The ground state's moments on plutonium are the spins alone, without the orbital moments that spin–orbit coupling brings. The real moments on plutonium, and their order, may be quite different, or they may vanish."]}, "run_times": {"this_property": ["HSE06 single point with band energies, 2 runs (20 atoms, 18 k-points, bands at 8 k-points, spin-polarised): 16 to 18 min each on 16 vCPUs (Intel Xeon).", "PBEsol+U single point, 2 runs (20 atoms, 8 k-points, spin-polarised): 29 to 41 s each on 4 vCPUs (Intel Xeon).", "PBEsol+U search for the lowest filling of the orbitals (20 atoms, 8 k-points, spin-polarised, light settings): 2.3 min on 4 vCPUs (Intel Xeon).", "r²SCAN single point with independent-particle optics, 2 runs (20 atoms, 128 k-points, spin-polarised): 2.2 min (1 k-point for the optics, 53 empty bands) and 41 min (104 empty bands, k·p interpolation between the k-points) on 16 vCPUs.", "Together these used 21 vCPU-hours."]}}